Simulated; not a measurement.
{"formula": "SrHfO3", "space_group": "P4mm", "property": "refractive index and optical absorption", "method": {"name": "r²SCAN by independent particles, moved to HSE06's gap, without excitons, local fields, phonons or spin–orbit coupling", "program": "dft", "known_error": "In our tests on 54 crystals with direct gaps over 1.2 eV, it missed the refractive index measured below the gap by 3% on average, while Abbe numbers were about a quarter too high, and absorption near the edge was often only half the measured."}, "notes": ["The remaining notes are on the crystal's structure and ground state.", "The gap in r²SCAN is typically 20 to 30% too narrow, by our tests."], "caution": "Some of these results are doubtful; see the notes after them.", "values": {"refractive_index_at_long_wavelengths": 1.95, "electronic_permittivity": 3.78, "refractive_index_at_589_nm": 1.98, "birefringence_at_long_wavelengths": 0.0, "birefringence_at_589_nm": 0.0, "abbe_number": 43, "onset_of_direct_absorption_at_1_per_μm_eV": 5.7, "onset_above_band_gap_eV": 0.34, "onset_of_direct_absorption_at_10_per_μm_eV": 6.34, "direct_absorption_at_589_nm_per_μm": 0, "efficiency_of_an_ideal_solar_cell_0.5_μm_thick_by_direct_absorption_percent": 0.0}, "structure": {"cell": {"a": 4.118, "c": 4.12}, "sites": [["Sr", "1a", 0, 0, 0], ["Hf", "1b", 0.5, 0.5, 0.4885], ["O", "1b", 0.5, 0.5, 0.9847], ["O", "2c", 0.5, 0, 0.4786]], "relaxed_in": "r²SCAN", "starting_structure": "a calculated one from the Materials Project"}, "ground_state": {"method": "r²SCAN", "program": "dft", "energy_above_hull_meV_per_atom": 39, "magnetic_order": "none"}, "notes_on_the_results": {"notes": ["Every transition is moved up by 1.07 eV, which makes the least direct gap 5.66 eV, as in HSE06. The band gap in HSE06 is 5.36 eV, and without phonons nothing is absorbed between the two.", "The transition across r²SCAN's least direct gap, at Γ, is allowed: its Kane energy 2|p|²/m is 1.09 eV, as a mean over polarisations. Several states lie at each end, and the Kane energy is summed over those at one end.", "The polarisations' onsets lie close together: their spread, from where one reaches 1 per μm to where all do, is 0.02 eV.", "Up to 13 eV, the mean ε₂, smoothed by 0.1 eV, has peaks of 9.0 at 8.4 eV and 4.6 at 12.5 eV.", "Spin–orbit coupling, which is left out, narrows the least direct gap by 0.18 eV, and may move the onsets by as much.", "The onsets share the error of HSE06's gap. In our tests on crystals other than halides to which it gave 4 to 6 eV, HSE06 missed 14 measured band gaps by 0.4 eV on average, nearly always too narrow, and 28 edges of absorption by as much, either way.", "The remaining notes are on the crystal's structure and ground state.", "The crystal lies 39 meV per atom above another structure of this formula, one from the Materials Project in space group Pnma."]}, "run_times": {"this_property": ["HSE06 single point with band energies (5 atoms, 5×5×5 k-mesh, bands at 5 k-points): 8 s on 16 vCPUs (AMD EPYC).", "r²SCAN single point with independent-particle optics (5 atoms, 250 k-points, 53 bands, k·p interpolation between the k-points): 22 s on 4 vCPUs (AMD EPYC).", "r²SCAN single point with independent-particle optics (5 atoms, 250 k-points, 1 k-point for the optics, 21 empty bands): 9 s on 4 vCPUs (AMD EPYC).", "Together these used 4.2 vCPU-minutes."]}}